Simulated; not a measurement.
{"formula": "CsLaP4O12", "space_group": "P2_1", "property": "relaxed structure and ground state", "method": {"name": "r²SCANh", "program": "dft", "in_general": "The crystal is relaxed with density functional theory in a plane-wave PAW code, using r²SCANh, a hybrid of r²SCAN with a tenth of exact exchange, with spin. DFT starts from a learned potential's guess (PET-MAD or PET-OMat) where that lies near the starting structure, and from the starting structure too where the guess goes far. A few collinear magnetic orders are tried wherever a moment survives, and the relaxation keeps the starting symmetry unless such an order lowers it. All this is at 0 K, for perfectly ordered crystals, without zero-point energy, spin–orbit coupling, a Hubbard U or long-range dispersion forces. Here r²SCAN relaxes each crystal first and searches its magnetic orders. r²SCANh then relaxes it again on a coarser k-mesh, and its energy is corrected to the usual mesh by the change that r²SCAN shows between the two. That leaves an error of about 2 meV per atom in an insulator, and up to 20 in a metal. Where both functionals give a crystal no moments and a gap of over 0.15 eV, and r²SCAN shows that the coarser mesh displaces its structure, that is corrected in the same way."}, "structure": {"cell": {"a": 7.253, "b": 9.324, "c": 8.87, "beta": 99.37}, "sites": [["Cs", "2a", 0.1737, 0.0028, 0.1781], ["La", "2a", 0.2967, 0.8368, 0.6976], ["P", "2a", 0.148, 0.4616, 0.5442], ["P", "2a", 0.1959, 0.4104, 0.2281], ["P", "2a", 0.4158, 0.6115, 0.0725], ["P", "2a", 0.4394, 0.2295, 0.6265], ["O", "2a", 0.003, 0.8677, 0.8159], ["O", "2a", 0.0358, 0.8889, 0.4898], ["O", "2a", 0.1604, 0.5969, 0.6322], ["O", "2a", 0.2277, 0.4911, 0.3896], ["O", "2a", 0.2301, 0.5386, 0.1169], ["O", "2a", 0.2916, 0.3531, 0.6392], ["O", "2a", 0.3445, 0.3004, 0.2313], ["O", "2a", 0.3474, 0.0886, 0.5933], ["O", "2a", 0.3555, 0.6831, 0.925], ["O", "2a", 0.4242, 0.7829, 0.4676], ["O", "2a", 0.4273, 0.0073, 0.9102], ["O", "2a", 0.4567, 0.7345, 0.1989]], "relaxed_in": "r²SCANh", "starting_structure": "a measured one from the Crystallography Open Database", "before_relaxation": {"space_group": "P2_1", "cell": {"a": 7.218, "b": 9.254, "c": 8.864, "beta": 99.38}, "sites": [["Cs", "2a", 0.174, 0, 0.1749], ["La", "2a", 0.2978, 0.8346, 0.6973], ["P", "2a", 0.1474, 0.459, 0.544], ["P", "2a", 0.1946, 0.411, 0.2282], ["P", "2a", 0.4168, 0.6121, 0.0731], ["P", "2a", 0.4393, 0.2267, 0.6251], ["O", "2a", 0.005, 0.8675, 0.8175], ["O", "2a", 0.0374, 0.8892, 0.489], ["O", "2a", 0.1624, 0.5924, 0.6349], ["O", "2a", 0.2231, 0.4913, 0.3886], ["O", "2a", 0.2305, 0.54, 0.117], ["O", "2a", 0.2875, 0.3465, 0.6333], ["O", "2a", 0.3433, 0.3007, 0.2329], ["O", "2a", 0.3521, 0.0841, 0.5941], ["O", "2a", 0.3567, 0.6851, 0.9257], ["O", "2a", 0.423, 0.7828, 0.4651], ["O", "2a", 0.4263, 0.0062, 0.9106], ["O", "2a", 0.4607, 0.7361, 0.1993]]}}, "values": {"volume_Å3_per_atom": 16.44, "density_g_per_cm3": 3.3, "formation_energy_eV_per_atom": -2.701, "band_gap_eV": 7.0, "least_direct_gap_eV": 7.0, "magnetic_order": "none"}, "measured": ["Measured at an unlisted temperature: a = 7.218 Å, b = 9.254 Å, c = 8.864 Å and β = 99.38° (Sun et al., Acta Crystallographica E, 2004; COD 2203259). The relaxed volume is 1.3% larger. In the measured cell, the relaxed fractional coordinates put every atom within 0.08 Å of its measured place."], "notes_on_the_results": {"notes": ["Relaxed CsLaP₄O₁₂: space group P2_1, 36 atoms in the primitive cell, 16.44 Å³ per atom, 3.30 g/cm³", "Neighbours: Cs has 10 O at 3.04 to 3.78 Å [3 more O at 4.04 to 4.15 Å]. La has 8 O at 2.43 to 2.60 Å. P1, P2, P3 and P4 have 4 O at 1.47 to 1.61 Å. O1 has 1 P at 1.49 Å, 1 La at 2.54 Å and 2 Cs at 3.49 and 3.64 Å. O2, O3, O7 and O11 have 1 P at 1.48 to 1.49 Å, 1 La at 2.47 to 2.60 Å and 1 Cs at 3.04 to 3.29 Å. O4 and O6 have 2 P at 1.59 to 1.60 Å (132 to 144° apart). O5 has 2 P at 1.59 and 1.61 Å (133° apart) and 1 Cs at 3.61 Å. O8 and O10 have 1 P at 1.48 Å, 1 La at 2.43 to 2.57 Å and 1 Cs at 3.55 to 3.78 Å. O9 has 1 P at 1.47 Å and 1 La at 2.45 Å. O12 has 2 P at 1.60 and 1.61 Å (131° apart) and 1 Cs at 3.22 Å. The shortest Cs–P distance is 3.68 Å.", "Formation energy: −2.701 eV per atom, from bcc Cs (space group Im-3m), double hcp La (space group P6_3/mmc), black P (space group Cmce; measured enthalpies usually start from red P or else from white P, which lies higher) and O₂ molecules.", "Magnetism: no moments.", "r²SCAN had relaxed the crystal to 16.51 Å³ per atom.", "Band gap (r²SCANh): 7.00 eV, direct, at Γ. The valence bands are as high at the zone-boundary point k = (0.5, 0, 0), to within 0.01 eV. On this structure r²SCAN's gap is 6.09 eV, and direct, at a point near k = (0.23, 0.17, 0.27). Here k is in the reciprocal axes of the conventional cell."]}, "run_times": {"this_calculation": ["The learned potential PET-MAD, first guess at the structure, which DFT may not use (36 atoms): 20 s on 4 vCPUs (AMD EPYC).", "r²SCAN single point, 3 runs (36 atoms): from 18 s (16 k-points, spin-polarised) to 22 s (60 k-points) on 16 vCPUs (AMD EPYC), summing to 61 s.", "r²SCAN single point (36 atoms, 6 k-points): 17 s on 4 vCPUs (AMD EPYC).", "r²SCAN relaxation (36 atoms, 16 k-points, 9 steps): 30 s on 16 vCPUs (AMD EPYC).", "r²SCANh relaxation (36 atoms, 6 k-points, 8 steps): 54 s on 16 vCPUs (AMD EPYC).", "r²SCAN single point with band energies, 2 runs (36 atoms, 16 k-points): 32 s (bands at 70 k-points) and 49 s (bands at 45 k-points) on 16 vCPUs.", "r²SCANh single point with band energies (36 atoms, 12 k-points, bands at 4 k-points): 52 s on 16 vCPUs (AMD EPYC).", "Together these used 77 vCPU-minutes."]}}